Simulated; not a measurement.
{"formula": "YBi2FeO6", "space_group": "R3", "property": "magnetic ordering temperature, exchange couplings and magnons", "method": {"name": "r²SCAN+U (U = 2.5 eV on Fe) fit to collinear orders' energies, with a classical Monte Carlo", "program": "The DFT code and UppASD 6.0.2", "known_error": "On oxides and fluorides with a U it was mostly too low, and came within a quarter of the measured ordering temperature for 7 of 9 in our first test but only 1 of 11 in a second, where it gave 0.1 to 2 times the measured one, and it was far too high for a ferromagnetic iodide."}, "notes": ["The couplings are from the energies of collinear orders, with the relaxed crystal held. 12 runs were made, in cells of up to 40 atoms. The k-meshes have 16 to 36 points.", "The magnons are from linear spin-wave theory without anisotropy.", "The Curie–Weiss temperature is much rougher than an ordering temperature, and can have the wrong sign where couplings compete.", "A coupling's neighbours are the number of such pairs that an atom of its first site has, on average.", "With the same couplings, quantum spins S would have mean-field and Curie–Weiss temperatures (S + 1)/S times as large as these classical ones.", "With a U the couplings and magnons may still be too strong. Classical spins order too low, which can hide that in the temperature.", "The values leave out spin–orbit coupling.", "The remaining notes are on the crystal's structure and ground state.", "In our tests on oxides, the gap in r²SCAN with a U missed measured ones by 0.5 eV on average, and was about as often too wide as too narrow.", "r²SCAN+U can choose the wrong magnetic order, or give one to a crystal that really has none."], "structure": {"cell": {"a": 5.824, "c": 14.546}, "sites": [["Y", "3a", 0, 0, 0], ["Bi", "3a", 0, 0, 0.218], ["Bi", "3a", 0, 0, 0.716], ["Fe", "3a", 0, 0, 0.5039], ["O", "9b", 0.0119, 0.4272, 0.7778], ["O", "9b", 0.05, 0.763, 0.6053]], "relaxed_in": "r²SCAN+U (U = 2.5 eV on Fe)", "starting_structure": "a calculated one from the Alexandria database"}, "values": {"neel_temperature_K": 8.3, "mean_field_temperature_K": 13, "curie_weiss_temperature_K": -23, "model_keeps_the_order": true, "magnon_bandwidth_meV": 1.9, "fastest_magnon_speed_km_per_s": 1.4, "slowest_magnon_speed_km_per_s": 0.64, "mean_spins_with_what_they_induce_μB": {"Fe": 5.0}, "chief_couplings": [{"pair": "Fe–Fe", "distance_Å": 5.82, "neighbours": 6, "spins": "67% opposed", "J_meV": -0.66}, {"pair": "Fe–Fe", "distance_Å": 5.9, "neighbours": 6, "spins": "33% opposed", "J_meV": 0.01}, {"pair": "Fe–Fe", "distance_Å": 8.29, "neighbours": 6, "spins": "opposed", "J_meV": -0.34}]}, "ground_state": {"method": "r²SCAN+U", "program": "dft", "energy_above_hull_meV_per_atom": 87, "magnetic_order": "antiferromagnetic"}, "notes_on_the_results": {"notes": ["They are fitted to E = −Σ J e·e over pairs of unit vectors, so a positive J favours parallel spins. There are 3 couplings, out to 8.3 Å, which take in those of longer bonds. The fit misses the energies by 0.01 meV per spin, where those energies span 4.7 meV per spin.", "All of one atom's couplings add up to: Fe +3.39 meV. In such a sum each counts as positive where it favours this order. In the model, parallel spins lie 4.7 meV per spin above this order, with the structure held.", "In the model this order is stable against every small turn, so no spiral, canting or other order lies lower."]}, "run_times": {"this_property": ["r²SCAN+U single point, 10 runs (spin-polarised): from 13 s (20 atoms, 32 k-points) to 48 s (40 atoms, 3×3×3 k-mesh) on 16 vCPUs (AMD EPYC), summing to 4.2 min.", "r²SCAN+U single point, 2 runs (20 atoms, 32 k-points, spin-polarised): 19 to 20 s each on 4 vCPUs (AMD EPYC).", "UppASD, classical Heisenberg Monte Carlo temperature scan with the model's ground state and spin waves (2 spins and 18 couplings per cell, supercells of some thousands of spins): 22 s on 16 vCPUs (AMD EPYC).", "Together these used 75 vCPU-minutes."]}}